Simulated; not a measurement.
{"formula": "RbMnP", "space_group": "P4/nmm", "property": "refractive index and optical absorption", "method": {"name": "r²SCAN+rVV10 by independent particles, moved to HSE06's gap, without excitons, local fields, phonons or spin–orbit coupling", "program": "dft", "known_error": "We have no test on magnets, and in our tests on 54 other crystals with direct gaps over 1.2 eV, it missed the refractive index measured below the gap by 3% on average."}, "notes": ["In a magnet one shift for all transitions is crude, and those within an ion's own shell, which colour many such crystals, are missing.", "The onsets share the error of HSE06's gap. In our tests on 44 magnetic insulators of 3d metals, HSE06 missed the measured gap, mostly an edge of absorption, by 0.7 eV on average, and was usually too wide.", "The remaining notes are on the crystal's structure and ground state.", "Without a U, the gap in r²SCAN+rVV10 of a compound with moments on an open d shell can be several times too narrow.", "r²SCAN+rVV10 can choose the wrong magnetic order, or give one to a crystal that really has none."], "caution": "Some of these results are doubtful; see the notes after them.", "values": {"refractive_index_at_long_wavelengths": 2.68, "electronic_permittivity": 7.19, "refractive_index_at_589_nm": 3.29, "refractive_index_at_589_nm_by_polarisation": {"across c": 3.47, "along c": 2.89}, "birefringence_at_long_wavelengths": 0.25, "birefringence_at_589_nm": 0.583, "abbe_number": null, "onset_of_direct_absorption_at_1_per_μm_eV": 1.98, "onset_above_band_gap_eV": 0.03, "onset_of_direct_absorption_at_10_per_μm_eV": 2.4, "direct_absorption_at_589_nm_per_μm": 3.4, "efficiency_of_an_ideal_solar_cell_0.5_μm_thick_by_direct_absorption_percent": 22.9}, "structure": {"origin_choice": 2, "cell": {"a": 4.233, "c": 8.051}, "sites": [["Rb", "2c", 0.25, 0.25, 0.3554], ["Mn", "2a", 0.75, 0.25, 0], ["P", "2c", 0.25, 0.25, 0.8357]], "relaxed_in": "r²SCAN+rVV10", "starting_structure": "a calculated one from the Materials Project"}, "ground_state": {"method": "r²SCAN+rVV10", "program": "dft", "energy_above_hull_meV_per_atom": 0, "magnetic_order": "antiferromagnetic"}, "notes_on_the_results": {"notes": ["Every transition is moved up by 0.64 eV, which makes the least direct gap 1.94 eV, as in HSE06. That is also its band gap.", "The transition across r²SCAN+rVV10's least direct gap is allowed: its Kane energy 2|p|²/m is 1.68 eV, as a mean over polarisations (2.5 across c and 0.00 along c). That is summed over the 4 transitions within about 0.03 eV of the lowest.", "Some polarisation reaches 1 per μm at 1.97 eV, and at 2.30 eV all of them do, a spread of 0.33 eV. By axis, it is first reached at 1.97 eV across c and 2.30 eV along c.", "Up to 9 eV, the mean ε₂, smoothed, has peaks of 9.9 at 3.2 eV, 6.7 at 5.0 eV and 6.7 at 5.9 eV.", "Light of 589 nm lies above the direct gap, so the index there is the real part of a complex one, which we haven't tested and which can change fast with the wavelength. The mean index rises by 0.3223 from 656 to 486 nm, for an Abbe number of 7.1, which doesn't count, since the crystal absorbs at or near those wavelengths.", "Sunlight (AM1.5G) offers 15.9 mA/cm² above the band gap of 1.94 eV, of which a film 500 nm thick on a mirror, with no reflection at its front, absorbs 15.1. With only the radiative loss of a perfect absorber with that gap, a film's efficiency would be 22.9%.", "The remaining notes are on the crystal's structure and ground state.", "The crystal's relaxation moved far from the starting structure.", "The crystal's strongest bonds, judged by their lengths, formed layers before its relaxation, and now form a three-dimensional network."]}, "run_times": {"this_property": ["HSE06 single point with band energies (12 atoms, 36 k-points, bands at 4 k-points, spin-polarised): 33 s on 16 vCPUs (AMD EPYC).", "r²SCAN+rVV10 single point with independent-particle optics, 2 runs (12 atoms, 243 k-points, spin-polarised): 33 s (1 k-point for the optics, 39 empty bands) and 3.4 min (74 empty bands) on 16 vCPUs (AMD EPYC).", "Together these used 73 vCPU-minutes."]}}